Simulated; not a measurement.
{"formula": "HgBeS2", "space_group": "Pna2_1", "property": "point defect", "of": {"defect": "F on S's site", "site": ["S", "4a", 0.1122, 0.1553, 0.5956]}, "method": {"name": "r²SCAN supercell at one k-point, searched from several starting structures in PBEsol, corrected for its size, and set against HSE06's band edges", "program": "VASP 6.6.1, with our DFT code for the band edges and the permittivity, and pydefect 0.10.1 for the correction"}, "notes": ["F₂ is taken as no richer than at 1000 K and 1 bar, and all else is at 0 K.", "The remaining notes are on the crystal's structure and ground state.", "The gap in r²SCAN is typically 20 to 30% too narrow, by our tests."], "caution": "Some of these results are doubtful; see the notes after them.", "values": {"host_band_gap_eV": 2.58, "stable_charges": [1, -1], "transition_levels": [{"charges": "+1/-1", "above_valence_band_eV": 1.65, "below_conduction_band_eV": 0.93}], "formation_energy_with_fermi_level_at_valence_band_top_eV": {"+1": 0.0, "-1": 3.29, "-2": 6.18, "-3": 9.13}, "formation_energy_with_fermi_level_in_mid_gap_eV": 1.29, "growth_for_these_energies": {"favours_the_defect": "most", "chemical_potentials_from_elements_at_0_K_eV": {"F": -4.27, "S": -0.48}, "in_equilibrium_with": ["the phases into which the crystal would decompose, in its place", "elemental Hg", "solid BeS from the Materials Project", "solid HgS from the Materials Project", "solid BeF₂ from the Materials Project"]}}, "structure": {"cell": {"a": 6.446, "b": 7.65, "c": 6.249}, "sites": [["Hg", "4a", 0.0867, 0.1249, 0], ["Be", "4a", 0.0701, 0.6254, 0.0065], ["S", "4a", 0.0507, 0.5936, 0.6683], ["S", "4a", 0.1122, 0.1553, 0.5956]], "relaxed_in": "r²SCAN", "starting_structure": "a calculated one from the Alexandria database"}, "ground_state": {"method": "r²SCAN", "program": "our DFT code", "energy_above_hull_meV_per_atom": 44, "magnetic_order": "none"}, "notes_on_the_results": {"notes": ["Charges from +1 to −3 were calculated, in a supercell of 64 atoms whose images lie 11.8 Å apart. There, at one mean-value k-point, away from Γ, VASP relaxed 20 defect structures with PBEsol, and then, with r²SCAN, the best at each charge that the defect held. A relaxation stops, often at its first step in the second functional, once it is predicted to gain under 4 meV more in the first or 8 meV in the second, and that gain is counted. One that runs out of steps may have up to 50 meV left. The size correction (after Kumagai and Oba) uses a static permittivity of 12.7 to 13.5 by axis. Of two sites it is on the one that is lowest at a charge of +1, by 0.03 eV in PBEsol. Its other charges were started only there, and on another site its levels may differ.", "Aligned by the mean electrostatic potential, HSE06's valence-band top lies 0.40 eV below r²SCAN's, and its conduction-band bottom 0.19 eV above r²SCAN's, whose gap is 1.99 eV with the supercell's settings. These values leave out spin–orbit coupling, which hardly changes the ground state's gap. Unless it is said below, a deep level stays put while those edges move, so its depth changes by that edge's shift.", "The level (+1/−1) takes more than one electron at once (negative U), and there the charge 0 lies 0.22 eV higher with its electron self-trapped (and its self-interaction taken out).", "At a charge of +1, it has 2 Be at 1.65 Å, where S had 2 Be at 2.13 Å and 2 Hg at 2.56 Å (of which 2 Hg are now 3.47 to 3.62 Å away), and lies 0.6 Å off the site. At a charge of −1, it has 2 Be at 1.63 Å, where S had 2 Be at 2.13 Å and 2 Hg at 2.56 Å (of which 2 Hg are now 2.95 Å away), and lies 1.1 Å off the site.", "At a charge of −3 it or the atoms near it can rearrange, but the best such structure that was found misses being stable by 0.68 eV where it comes nearest: it has 2 Be at 1.59 to 1.62 Å, where S had 2 Be at 2.13 Å and 2 Hg at 2.56 Å (of which 2 Hg are now 2.89 to 2.93 Å away), and lies 1.3 Å off the site, and 2 Hg atoms have moved 0.7 to 0.8 Å towards the defect's site.", "These energies put the crystal 44 meV per atom above its competing phases of other formulas, so it is taken as level with them, which narrows the chemical potentials' range or fixes them.", "The following capture's numbers are only for information, and aren't settled, since one of its two states is never stable. At a charge of 0 the defect can capture a hole from the valence-band top, which frees 1.86 eV. The atoms then move, by 10.6 amu^½ Å in mass-weighted distance, and give 0.87 eV to phonons, so the emission peaks at 0.99 eV. Of that relaxation, 0.13 eV is the correction for the cell's size, mostly for the ions' polarisation beyond it. The motion and its forces are only those within the cell. By the forces that set off that motion, the phonons' mean energy is 24 meV, and so the Huang–Rhys factor is 36. That makes the band 0.34 eV wide at half its height in the cold, and 0.52 eV at 300 K. The two states' parabolas cross 0.28 eV up, which is the classical barrier to capture without light. Any error in HSE06's gap passes into these energies. This capture is at the level (+1/0), 1.86 eV above the valence-band top and 0.71 eV below the conduction-band bottom. That isn't among the levels above, since the state at a charge of 0 misses being stable by 0.22 eV where it comes nearest. In that state the electron traps itself. 42% of its orbital is on one Hg, with 36% in all on three S nearby. The Hg's 3 bonds to S, of 2.45 to 2.51 Å, lengthen by between 0.21 and 0.24 Å. The Hg moves 0.73 Å relative to those neighbours.", "With the Fermi level at the valence-band top, the formation energy is 1.86 eV at a charge of 0. By these runs that charge is never stable.", "Only the nearest neighbours are listed, so longer bonds may be left out. HSE06 often makes so wide a gap too narrow, by a few tenths of an eV or, in the widest, by over 2 eV, so levels may lie further from one edge or both than is given, and one just inside the true gap may be missed. The edges' error also passes into the formation energies of charged states, and of those with a shallow or localised carrier."], "on_the_method": {"known_error": "Twenty donors' levels were 0.15 eV from measured ones on average, but the seven deeper than 0.1 eV were 0.4 off and the worst 1.4; formation energies were 0.5 eV off for Schottky and Frenkel pairs, nearly all in halides, and a like calculation of neutral oxygen vacancies was 0.8 eV off."}}, "run_times": {"this_property": ["Our DFT code, r²SCAN single point (16 atoms, 36 k-points): 13 s on 4 vCPUs (AMD EPYC).", "Our DFT code, HSE06 single point (16 atoms, 36 k-points): 59 s on 16 vCPUs (AMD EPYC).", "Our DFT code, r²SCAN single point with band energies (16 atoms, 64 k-points, bands at 4 k-points): 16 s on 4 vCPUs (AMD EPYC).", "Our DFT code, r²SCAN DFPT Γ-point phonons, permittivity and Born charges with their ground state (16 atoms, 54 k-points, further k-points of its own for the field's response): 54 s on 16 vCPUs (AMD EPYC).", "pydefect, finite-size charge corrections, 27 runs: 2 to 3 s each on 4 vCPUs, summing to 56 s.", "Its runs, timed or not, include those on the perfect crystal, and any on an element, but not those behind its hull of competing phases."]}}